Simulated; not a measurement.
{"formula": "K3Sr2WO6", "space_group": "P-1", "property": "relaxed structure and formation energy", "method": {"name": "r²SCAN+U (U = 3 eV on W)", "program": "dft", "known_error": "On oxides and halides with a U in our tests, it missed measured formation enthalpies by 0.03 eV per atom and volumes by 1% on average. Its competing phases and elements may have used any of our builds. Put on one zero, their energies agreed within 0.13 meV per atom in nine of ten, but about one magnetic run in fifty ended in another state."}, "notes": ["A learned potential took the relaxation's first steps, and DFT finished it. No distortion of lower symmetry was looked for, except any that an order of spins or orbitals brings, so the crystal may be unstable against one.", "The values with spin–orbit coupling rest on a further run, with no atom moved and the spins started along c. All the others leave it out.", "The hull is built from a list of measured and predicted phases of these elements, in the same method. Most of those were relaxed by a learned potential and then loosely by DFT, which in a few left the potential's cell as it was.", "The energies of the metals with a U, and of O₂, F₂ and Cl₂, each have a shift that is fitted to measured formation enthalpies.", "A label such as K1 counts that element's sites, in the structure's order.", "The formation energy is relative to bcc K, fcc Sr (ferromagnetic in r²SCAN, unlike the real metal; the moments lower that metal by about 8 meV per Sr atom), W's fitted energy and O₂'s fitted energy.", "Our list of phases has no other structure of this formula, so none was compared.", "The formation energy isn't corrected for spin–orbit coupling.", "The gap in r²SCAN+U may be too narrow, but a U on Mo or W can also open a gap in a crystal that is really a metal.", "The magnetic orders were compared without spin–orbit coupling, which is strong on W, and can change which is lowest.", "r²SCAN+U can choose the wrong magnetic order, or give one to a crystal that really has none.", "A U can give moments to a compound with one d electron that really has none, as it does the metal SrVO₃, and VO₂, whose ions really pair.", "With a U, an order of the d orbitals can distort a crystal far more than it really does."], "caution": "Some of these results are doubtful; see the notes after them.", "values": {"formation_energy_eV_per_atom": -2.353, "energy_above_hull_meV_per_atom": 59, "band_gap_eV": 1.52, "gap_is_direct": true, "least_direct_gap_eV": 1.52, "density_g_per_cm3": 4.86, "volume_Å3_per_atom": 16.3, "magnetic_order": "ferromagnetic", "kind_of_order_is_decided_in_this_method": false, "net_moment_μB_per_formula_unit": 1.0, "band_gap_with_spin_orbit_eV": 1.52, "dimensions_of_bonding": 3, "is_polar": false, "nearest_neighbours_Å": {"W–O": 1.95, "Sr–O": 2.47, "K–O": 2.64}, "neighbours": {"K1": "6 O (2 at 2.67, 2 at 2.68 and 2 at 3.02 Å)", "K2": "6 O at 2.64 to 3.18 Å", "Sr": "6 O at 2.47 to 2.55 Å", "W": "6 O (2 at 1.95 and 4 at 2.07 Å) [WO₆ octahedron]", "O1, O2 and O3": "1 W at 1.95 to 2.07 Å, 2 Sr at 2.47 to 2.55 Å and 3 K (2 at 2.64 to 2.69 and 1 at 3.01 to 3.18 Å)"}, "shortest_distances_of_other_pairs_Å": {"K–K": 3.41, "Sr–Sr": 3.48, "Sr–W": 3.49, "K–Sr": 3.63, "K–W": 3.63}, "lowest_mixture_of_other_formulas": [{"formula": "K4WO5", "space_group": "P-1", "share_of_atoms": 0.625, "formation_energy_eV_per_atom": -2.104, "structure_is_from": "the Materials Project"}, {"formula": "SrO", "space_group": "Fm-3m", "share_of_atoms": 0.292, "formation_energy_eV_per_atom": -3.05, "structure_is_from": "the Materials Project"}, {"formula": "Sr3WO6", "space_group": "Cc", "share_of_atoms": 0.069, "formation_energy_eV_per_atom": -2.989, "structure_is_from": "the Materials Project"}, {"formula": "W", "share_of_atoms": 0.014}], "energy_above_that_mixture_meV_per_atom": 59}, "structure": {"cell": {"a": 6.076, "b": 6.087, "c": 6.431, "alpha": 71.53, "beta": 81.15, "gamma": 60.09}, "sites": [["K", "1a", 0, 0, 0], ["K", "2i", 0.3241, 0.334, 0.0016], ["Sr", "2i", 0.3311, 0.8384, 0.5001], ["W", "1g", 0, 0.5, 0.5], ["O", "2i", 0.0027, 0.7171, 0.6896], ["O", "2i", 0.2629, 0.5605, 0.319], ["O", "2i", 0.2825, 0.1546, 0.692]], "relaxed_in": "r²SCAN+U (U = 3 eV on W)", "before_relaxation": {"source": "a calculated one from the Alexandria database", "space_group": "C2/m", "cell": {"a": 6.16, "b": 10.704, "c": 6.513, "beta": 108.49}, "sites": [["K", "2a", 0, 0, 0], ["K", "4g", 0, 0.3353, 0], ["Sr", "4h", 0, 0.1693, 0.5], ["W", "2d", 0, 0.5, 0.5], ["O", "4i", 0.2933, 0, 0.6812], ["O", "8j", 0.2056, 0.359, 0.6912]]}}, "notes_on_the_results": {"notes": ["The lowest orders that were compared lie within 1 meV per magnetic atom of each other, so in this method the crystal would order only below about 10 K, if at all, unless other pairs of spins couple more strongly.", "The crystal's relaxation began in space group C2/m with 12 atoms in the primitive cell, and didn't keep that symmetry.", "Through its 6 O, Sr shares edges with 3 Sr and 3 W. Through its 6 O, W shares edges with 6 Sr. That count leaves out K.", "The lowest calculated mixture of competing phases rests on the fitted energy of W, with which that metal's compounds are usually off by 0.1 eV for each of its atoms, and seldom by over 0.3. Alloys and other metal-rich compounds of W are left out in r²SCAN+U, and one of them might lower the mixture.", "The magnetic order is undecided, since the lowest states are too close to rank with confidence.", "The gap depends on the order: in r²SCAN+U and on the same k-points, another state, with opposed spins and no net moment, has a gap that is 0.11 eV wider.", "Occupations of the d shells' natural orbitals, out of 1 for each spin, with U = 3 eV on W: W, majority 0.98, 0.38, 0.35, 0.31, 0.30 and minority 0.36, 0.35, 0.27 × 2, 0.22.", "The electrons with a U may settle in several states, and this is the lowest that a search found in this cell. The orbitals with a U have less symmetry than the starting structure, and the atoms were free to follow.", "The band gap is direct, at the zone-boundary point k = (0.5, 0, 0). Both edges of the gap belong to the majority spin. The valence bands are as high at a point near k = (0.29, −0.05, 0.17), to within 0.01 eV. Here k is in the reciprocal axes of the conventional cell."]}, "run_times": {"relaxation_and_ground_state": ["The learned potential PET-MAD, first guess at the structure, which DFT may not use (12 atoms): 11 s on 4 vCPUs (AMD EPYC).", "r²SCAN+U single point, 11 runs (12 atoms): from 12 s (3×3×3 k-mesh, spin-polarised, light settings) to 37 s (48 k-points, spin-polarised) on 4 vCPUs (Intel Xeon), summing to 4.2 min.", "r²SCAN+U single point, 7 runs (24 atoms, spin-polarised, light settings): from 10 s to 16 s (both of those: 24 k-points) on 16 vCPUs (Intel Xeon), summing to 91 s.", "r²SCAN+U search for the lowest filling of the orbitals, 3 runs (12 atoms, 18 k-points, spin-polarised, light settings): 17 s to 5.7 min each on 4 vCPUs (Intel Xeon), summing to 7.2 min.", "r²SCAN+U relaxation, 6 runs (spin-polarised): from 10 s (12 atoms, 60 k-points, 3 steps) to 61 s (12 atoms, 100 k-points, 14 steps) on 16 vCPUs (Intel Xeon), summing to 3.1 min.", "r²SCAN+U single point with band energies, 4 runs (12 atoms, spin-polarised): from 13 s (48 k-points, bands at 19 k-points) to 49 s (216 k-points, bands at 198 k-points) on 16 vCPUs (Intel Xeon), summing to 2.4 min.", "r²SCAN+U+SOC single point with band energies (12 atoms, 48 k-points, bands at 19 k-points): 42 s on 16 vCPUs (Intel Xeon).", "Together these used 2.8 vCPU-hours."]}}